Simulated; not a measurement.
{"material": "amorphous Ga₆₃Zn₃₂Mg₅ oxide", "nominal_atomic_percent": {"Ga": 27.21, "Mg": 2.16, "O": 56.8, "Zn": 13.82}, "how_its_cells_were_made": "The learned potential PET-MAD-S 1.6 cooled 6 melts of about 100 atoms (starting temperature 2800 to 3100 K) at 62 to 68 K/ps, with its pressure corrected to DFT's, to 45% of their starting temperature, and then to 300 K in a few ps. VASP, in r²SCAN+rVV10 without spin, then relaxed each glass's atoms and volume at 0 K. Springs kept the hot anions from pairing. So fast a quench leaves more disorder than a real glass has, and the composition may really crystallise or unmix.", "cell": "Number 6 of 6. One cell's values scatter about the glass's.", "atoms_in_the_cell": {"Ga": 28, "Mg": 2, "O": 58, "Zn": 14}, "structure": {"method": "A learned potential's quench, last relaxed in r²SCAN+rVV10 by our DFT code.", "cubic_cell_side_angstrom": 10.753, "positions_angstrom": {"Ga": [[9.98, 3.42, 5.95], [1.87, 7.67, 0.39], [4.55, 7.28, 0.1], [3.29, 7.84, 3.17], [0.23, 3.01, 8.94], [3.48, 0.53, 3.39], [0.5, 0.75, 4.82], [9.81, 2.63, 2.79], [6.64, 9.78, 1.28], [7.55, 9.45, 6.39], [4.18, 2.32, 8.78], [5.78, 6.83, 5.19], [8.81, 10.6, 3.09], [2.93, 10.25, 9.49], [7.11, 3.03, 7.75], [6.17, 0.53, 4.75], [4.5, 5.31, 7.98], [9.65, 6.62, 6.37], [5.24, 3.67, 5.15], [1.29, 4.69, 0.92], [10.64, 10.63, 10.06], [0.57, 6.05, 3.84], [8.75, 5.56, 9.17], [6.05, 10.71, 8.55], [0.99, 9.86, 2.19], [1.98, 3.36, 3.56], [2.41, 3.48, 6.5], [6.1, 6.73, 2.26]], "Mg": [[3.16, 0.04, 6.51], [0.8, 9.07, 7.21]], "O": [[5.08, 7.6, 3.62], [5.4, 5.61, 0.97], [6.55, 0.26, 6.6], [0.86, 0.16, 6.44], [1.37, 3.33, 10.35], [0.13, 5.65, 2.08], [8.97, 4.94, 5.82], [0.47, 8.33, 1.36], [0.77, 4.37, 4.67], [2.69, 4.43, 2.18], [6.13, 10.65, 10.5], [3.23, 7.05, 1.52], [2.01, 1.52, 4.15], [10.17, 1.39, 9.13], [2.68, 5.12, 7.37], [1.2, 9.81, 9.04], [5.84, 2.93, 1.07], [9.29, 9.59, 7.11], [0.69, 2.93, 2.14], [8.7, 1.33, 2.09], [9.22, 9.52, 10.2], [5.99, 5.17, 4.34], [8.47, 3.87, 2.69], [8.68, 2.43, 7.01], [6.27, 2.36, 4.36], [3.55, 1.66, 1.98], [7.79, 6.47, 2.86], [8.29, 9.12, 2.09], [10.29, 4.68, 8.76], [6.02, 0.26, 2.54], [4.66, 6.82, 9.1], [10.59, 10.28, 3.56], [3.24, 8.74, 10.47], [8.73, 6.4, 0.04], [6.01, 1.84, 8.69], [1.49, 6.09, 10.36], [8.65, 6.87, 7.9], [3.28, 2.02, 7.23], [2.15, 6.92, 4.25], [4.62, 6.68, 6.54], [4.37, 0.11, 4.89], [4.25, 10.28, 8.19], [0.69, 3.03, 7.06], [6.67, 8.98, 8.11], [4.4, 4.04, 9.39], [7.8, 10.27, 4.56], [5.95, 8.11, 1.01], [3.4, 3.68, 4.91], [7.47, 4.27, 9.12], [5.69, 4.02, 6.92], [10.02, 7.16, 4.6], [7.33, 7.78, 5.5], [0.85, 0.31, 0.83], [3.38, 1.21, 10.09], [2.75, 8.78, 6.74], [0.58, 7.04, 7.08], [2.68, 9.62, 2.91], [9.95, 2.08, 4.6]], "Zn": [[9.68, 0.73, 7.33], [8.99, 5.42, 1.63], [2.51, 6.95, 6.17], [9.37, 8.09, 0.73], [6.96, 2.27, 2.47], [5.0, 1.16, 0.72], [4.5, 8.31, 7.78], [8.49, 8.6, 8.74], [1.14, 5.81, 8.5], [1.99, 1.89, 0.78], [7.92, 4.94, 4.22], [4.39, 3.99, 1.66], [6.11, 4.26, 10.42], [8.42, 8.01, 3.85]]}}, "density": {"method": "The volume that VASP's r²SCAN+rVV10 gave after the learned potential's quench.", "known_error": "It was 4% from the measured density (root mean square) in 45 oxide glasses and dense films.", "g_per_cm3": 5.13}, "thermal_conductivity": {"method": "Calculated by the harmonic theory of Allen and Feldman, in r²SCAN+rVV10 without spin, by our plane-wave PAW DFT code. That relaxed the cell's atoms again at its volume, to 0.003 eV/Å, and found its force constants by perturbation theory, at 500 eV and Γ. They were interpolated to 4×4×4 wavevectors, with the long-ranged forces of the Born charges. A mode's diffusivity sums its couplings to the others by the heat flux, and we gave that sum's delta function a Gaussian's standard deviation of 1 meV, which is four spacings of the lower half of the modes. The modes have Bose–Einstein statistics, and the structure is frozen at every temperature. Anharmonicity, the long free paths of sound waves, any electrons' heat and a film's interfaces are left out.", "known_error": "It usually reads low, and it failed its check on films. For about 55 bulk oxide glasses at room temperature, it gave a median 0.8 of the measured value, and 0.65 to 1.1 for eight in ten. About a quarter of those were measured as diffusivities, which we multiplied by our own heat capacities. For 19 oxide and nitride films the median was 0.8 too, but that range was 0.5 to 1.6, and it predicted the changes between one laboratory's films no better than assuming none. In–Zn and In–Ga–Zn oxides read 0.45 to 0.75, and no oxide of Hf or Zr could be checked. Other temperatures are nearly unchecked, and the cold values can be much lower still, as Si₃N₄'s was at 100 K.", "at_300_k_w_per_m_k": 0.846, "along_x_y_and_z_at_300_k_w_per_m_k": [0.758, 0.923, 0.857], "by_temperature_w_per_m_k": {"100 K": 0.497, "150 K": 0.643, "200 K": 0.737, "250 K": 0.801, "300 K": 0.846, "400 K": 0.902, "500 K": 0.932, "600 K": 0.951}}, "dielectric_response": {"method": "Perturbation theory in r²SCAN+rVV10 by our DFT code, on a shifted 2×2×2 mesh, with the ions' part from the harmonic modes at Γ. One soft mode can dominate that part in a cell.", "known_error": "These weren't themselves checked against measurements. In 356 oxide cells both constants were a median 2% above those of a method in VASP, whose static constant erred by about 25% against measured oxides. That one was 1.6 to 1.8 times too high for five of nine films with much La or Zr, and only 0.4 to 0.6 of the four highest measured constants, those of Nb₂O₅, SrTa₂O₆, LaLuO₃ and a bismuth borate.", "electronic_dielectric_constant": 3.61, "static_dielectric_constant": 11.4, "mean_born_charges_e": {"Ga": 2.87, "Mg": 2.13, "O": -1.96, "Zn": 2.1}}, "run_times": ["r²SCAN+rVV10 relaxation, perturbation theory with a field and Allen–Feldman sums in our DFT code (102 atoms): 759 s on 16 vCPUs (AMD EPYC)."]}